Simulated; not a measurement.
{"formula": "Mg2GaSbN4", "space_group": "Pmn2_1", "property": "point defect", "of": {"defect": "Mg vacancy"}, "method": {"name": "r²SCAN supercell at one k-point, searched from several starting structures in PBEsol, corrected for its size, and set against HSE06's band edges", "program": "VASP 6.6.1, with our DFT code for the band edges and the permittivity, and pydefect 0.10.1 for the correction", "known_error": "This sort of defect wasn't checked systematically, but donors' levels deeper than 0.1 eV were 0.4 eV from measured ones on average, and anion vacancies' 0.6 eV, and localised holes were up to 0.8 eV too deep; formation energies were 0.5 eV off for Schottky and Frenkel pairs, nearly all in halides, and a like calculation of neutral oxygen vacancies was 0.8 eV off."}, "notes": ["Charges from +4 to −2 were calculated, in a supercell of 64 atoms whose images lie 10.3 Å apart. There, at one mean-value k-point, away from Γ, VASP relaxed 51 defect structures with PBEsol, and then, with r²SCAN, the best at each charge that the defect held. A relaxation stops, often at its first step in the second functional, once it is predicted to gain under 4 meV more in the first or 8 meV in the second, and that gain is counted. One that runs out of steps may have up to 50 meV left. The size correction (after Kumagai and Oba) uses a static permittivity of 7.9 to 9.8 by axis.", "At a charge of 0 or above, the vacancy's holes can bond the anions around it in many ways. So further starting structures brought those anions together, or moved one towards the empty site. The most promising new structures, if any, were also relaxed in r²SCAN, and count where it finds them clearly lower. A still lower one isn't ruled out.", "The remaining notes are on the crystal's structure and ground state.", "The gap in r²SCAN is typically 20 to 30% too narrow, by our tests."], "caution": "Some of these results are doubtful; see the notes after them.", "structure": {"cell": {"a": 6.55, "b": 5.872, "c": 5.34}, "sites": [["Mg", "4b", 0.2497, 0.1658, 0], ["Ga", "2a", 0, 0.3377, 0.4949], ["Sb", "2a", 0, 0.6579, 0.9945], ["N", "2a", 0, 0.3436, 0.1298], ["N", "2a", 0, 0.6499, 0.6212], ["N", "4b", 0.2482, 0.1757, 0.6063]], "relaxed_in": "r²SCAN", "starting_structure": "a calculated one from the Alexandria database"}, "values": {"host_band_gap_eV": 2.64, "stable_charges": [2, -1, -2], "further_charges_may_be_stable": true, "transition_levels": [{"charges": "+2/-1", "above_valence_band_eV": null, "below_conduction_band_eV": null}, {"charges": "-1/-2", "above_valence_band_eV": 1.92, "below_conduction_band_eV": 0.72, "kind": "hole localised at the defect"}], "formation_energy_with_fermi_level_at_valence_band_top_eV": {"+2": 2.91, "+1": 4.5, "0": 5.7, "-1": 6.85, "-2": 8.77}, "formation_energy_with_fermi_level_in_mid_gap_eV": 5.53, "growth_for_these_energies": {"chemical_potentials_from_elements_at_0_K_eV": {"Mg": -1.49}, "in_equilibrium_with": ["elemental Sb", "solid Mg₂SbN₃ from the Materials Project", "solid Mg₃N₂ from the Materials Project"]}, "unpaired_electrons": {"+2": 0, "-1": 1, "-2": 0}, "capture_of_a_carrier": {"charge_before": 1, "captures": "hole", "zero_phonon_line_eV": 1.59, "relaxation_energy_eV": 1.24, "mean_phonon_energy_meV": null, "huang_rhys_factor": null, "classical_barrier_to_nonradiative_capture_eV": null, "emission_peak_if_radiative_eV": null, "emission_width_at_300_K_eV": null}}, "ground_state": {"method": "r²SCAN", "program": "our DFT code", "energy_above_hull_meV_per_atom": 0, "magnetic_order": "none"}, "notes_on_the_results": {"notes": ["Aligned by the mean electrostatic potential, HSE06's valence-band top lies 0.58 eV below r²SCAN's, and its conduction-band bottom 0.20 eV above r²SCAN's, whose gap is 1.86 eV with the supercell's settings. These values leave out spin–orbit coupling, which hardly changes the ground state's gap. Unless it is said below, a deep level stays put while those edges move, so its depth changes by that edge's shift.", "The level (+2/−1) isn't settled, since if the localised hole comes out too deep, it comes out too near the valence band. The crossing (+2/−2) doesn't depend on that, and lies 1.46 eV above the valence-band top. At the level (−1/−2) the hole is localised on a single N (one with 1 Ga, 1 Mg and 1 Sb neighbours). Its energy is taken from the orbital that it empties, in the distorted cell with that orbital filled, since r²SCAN would spread it out, and moves with the valence-band top from r²SCAN to HSE06.", "At a charge of −2, its 4 nearest N (at first 2.06 to 2.10 Å away) move about 0.15 Å outwards. At a charge of +2, one N atom nearby moves 2.4 Å, into the empty site, and then has 2 N at 1.27 to 1.41 Å, while one other N atom moves 2.1 Å towards the site, and 4 atoms have between them formed 3 N–N bonds of 1.27 to 1.42 Å. At a charge of +4, one N atom nearby moves 2.9 Å, into the empty site, and then has 3 N at 1.35 to 1.40 Å. At a charge of −1 the defect has the localised hole. 62% of its orbital is on one N, with 10% on another N nearby. The first N's bond to Ga, of 1.89 Å, lengthens by 0.06 Å, its bond to Sb, of 1.95 Å, lengthens by 0.07 Å, and its bond to Mg, of 2.01 Å, lengthens by 0.06 Å.", "At a charge of 0 it or the atoms near it can rearrange, but the best such structure that was found misses being stable by 0.17 eV where it comes nearest: one N atom nearby moves 1.6 Å, and then has 1 N at 1.15 Å, while one other N atom moves 1.1 Å.", "By these energies the crystal can't form from N₂ at 1000 K and 1 bar (−1.03 eV for N), so the growth that needs the least of that gas is taken, whether or not it is the best.", "At a charge of +1 the defect can capture a hole from the valence-band top, which frees 1.59 eV. The atoms then rearrange, by 9.9 amu^½ Å in mass-weighted distance, and give 1.24 eV to phonons, so the emission peaks at 0.35 eV. An atom moves by 1.5 Å or more, so that distance is too long if a like site lies nearer. By the forces that set off that motion, the phonons' mean energy is 35 meV, and so the Huang–Rhys factor is 36. That makes the band 0.49 eV wide at half its height in the cold, and 0.64 eV at 300 K. The two states' parabolas cross 0.03 eV up, which is the classical barrier to capture without light. Any error in HSE06's gap passes into these energies. This capture is at the level (+2/+1), 1.59 eV above the valence-band top and 1.05 eV below the conduction-band bottom. That isn't among the levels above, since the state at a charge of +1 misses being stable by 0.28 eV where it comes nearest. In that state, with one unpaired electron and 58% of the atoms' spin on two N and one Sb, one N atom nearby moves 2.2 Å, into the empty site, and then has 2 N at 1.31 to 1.50 Å. One pair of parabolas doesn't describe so long a move, so the phonons' energy, the Huang–Rhys factor and the barrier can't be trusted. By these energies so much of what the capture frees goes to phonons that it would hardly give light, so its peak and width are only for information. The hole is taken from its band's edge, though by this method it first traps itself in this crystal, by perhaps 0.15 eV, which would lower the zero-phonon line by as much. In our tests in GaN, this method's emission peaks were 0.15 to 0.9 eV too low.", "At a charge of +4, but for the move of the valence-band top to HSE06's, holes are bound hardly more deeply than in the perfect crystal, if at all, and may lie on the host. So that charge isn't counted. With the Fermi level at the valence-band top, Ga on Mg's site and a distant vacancy of Ga together cost 2.1 eV less, so there this vacancy may turn into such a pair. By this method a hole also traps itself in the perfect crystal, by perhaps 0.15 eV, so no more than the rest of its depth binds it to the defect. Whether a charge more positive than +2 is stable isn't known, since that turns on an energy that this method can't give.", "These numbers aren't settled, and are only for information. With the Fermi level at the valence-band top, the formation energy came out at 2.90 eV at a charge of +4 and 2.98 eV at +3. Counted from the valence-band top, the runs put the level (+4/+2) at 0.01 eV and the level (+2/−1) at 1.31 eV.", "At a charge of +4 it has in effect become N on Mg's site beside a vacancy of N. No barrier to that change was calculated, so a plain vacancy may persist, with other levels. Only the nearest neighbours are listed, so longer bonds may be left out. HSE06 often makes so wide a gap too narrow, by a few tenths of an eV or, in the widest, by over 2 eV, so levels may lie further from one edge or both than is given, and one just inside the true gap may be missed. The edges' error also passes into the formation energies of charged states, and of those with a shallow or localised carrier."]}, "run_times": {"this_property": ["Our DFT code, r²SCAN single point (16 atoms, 48 k-points): 5 s on 4 vCPUs (AMD EPYC 9R45).", "Our DFT code, HSE06 single point with band energies (16 atoms, 54 k-points, bands at 2 k-points): 60 s on 16 vCPUs (AMD EPYC).", "Our DFT code, r²SCAN single point with band energies (16 atoms, 108 k-points, bands at 4 k-points): 16 s on 4 vCPUs (AMD EPYC).", "Our DFT code, r²SCAN DFPT Γ-point phonons, permittivity and Born charges with their ground state (16 atoms, 72 k-points, 336-point k-mesh for the density and further k-points of its own for the field's response): 1.8 min on 16 vCPUs (AMD EPYC).", "pydefect, finite-size charge corrections, 57 runs: 2 to 4 s each on 4 vCPUs, summing to 2.1 min.", "Its runs, timed or not, include those on the perfect crystal, and any on an element, but not those behind its hull of competing phases."]}}